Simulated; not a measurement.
{"film": "amorphous In₂O₃", "defect": "one added H", "method": "Plane-wave PAW DFT in VASP 6.6.1, with the potentials In_d, Ga_d_GW, Zn, O and H, at 450 eV, in a periodic amorphous cell of about 72 metal atoms, made self-consistent at the one k-point (¼, ¼, ¼). Each run begins with a rough one in PBEsol, which in a charged cell gives a BRMIX warning, as it starts from neutral atoms. Every run is a single point at a structure that r²SCAN relaxed in our DFT code, in a cell that a learned potential had quenched. A defect's structure is a minimum from a search about one site. It needn't be the lowest there, nor its charge the stable one. The cell has one defect for about 100 O, and a uniform background cancels any charge. Its O are matched to the perfect film's by the least movement, which also names any vacant site, and a distance from the defect is from the nearest of that site and its H. r²SCAN and LAK are meta-GGAs, and HSE06 is a screened hybrid. A quadrupole coupling, as NMR sees it, is C_Q = eQV_zz/h, where V_zz is the largest principal value in size of the electric field gradient at the nucleus, with the atoms at rest and no spin. η is that tensor's asymmetry, from 0 to 1, and near 1 the sign of C_Q means little. Q is 2.85783 for ²H, −25.58 for ¹⁷O, 772 for ¹¹⁵In, 107 for ⁷¹Ga and 122 for ⁶⁷Zn, in mb (Pyykkö, Mol. Phys. 116, 1328, 2018), the last good to 8%. The cores are frozen, so their polarisation is left out. The atoms described are any H, any hydroxyl's O, the nearest metal to any H on metal and, where electrons are trapped, the nearby metal or pair of metals whose spheres gain most s electrons in r²SCAN. Beside an H, those must also match the metals that hold the electrons in our DFT code. If that leaves no O or no metal, the most changed one is added, which is that within 4 Å whose 1s level the defect moves most, up or down. In, Ga and Zn count as bonded to O within 2.65, 2.35 and 2.5 Å, and to H within 2.45, 2.2 and 2.25, and H to O within 1.3.", "film's_making": "The film is modelled by 7 cubic, periodic and stoichiometric cells of 180 atoms, with no surface and no hydrogen of their own. A learned potential cooled each from a melt, at 30 K/ps from 1,900 to 700 K, at no pressure. Most compositions were cooled more slowly, but those like this one then tend to crystallise. 5 more of this film's cells were dropped for beginning to crystallise. r²SCAN relaxed the cells to zero pressure, though a cube keeps a shear stress of about 1 GPa, and aged them: it put a vacancy (neutral, and +2) or a proton at each O, or a hydride beside each metal atom, relaxed, undid that and relaxed again, and kept any form that was over 0.04 eV lower with no O–O or metal–metal bond. A wider search can still find lower ones. A sputtered or ALD film isn't made so, and its structure may differ.", "known_errors": "Against PySCF's r²SCAN with all electrons in 11 small molecules, the gradients at In, Ga and Zn were on average 10 to 12% too small with the usual potentials, and 2 to 4% with semicore ones, which free the next s and p shells. With either they were about 4% too small at O, and 3% too large at H. In four cells of amorphous InGaZnO₄, semicore potentials raised In's by 10%, Ga's by 9% and Zn's by 4%. No value here is corrected for that. In five defects' cells with the usual potentials, a cutoff of 600 eV or four k-points moved an element's in r²SCAN by under 1% on average. No larger cell was tried, and no second code has repeated a film.", "lab_check": "Against seven measured couplings of Zn, Ga and O in crystalline oxides and hydroxides, r²SCAN's median miss was 20%, which misses our bar of 15%, LAK's 20% and HSE06's 18%. r²SCAN's were 20 to 26% too small at three Ga, 43% at the one Zn, and up to 17% too large at three O. With semicore potentials, which we tried afterwards, its median miss was 18%. We found none at In or H, or in a film.", "series": "Quadrupole couplings: added H atoms in amorphous In₂O₃", "cell": {"name": "cell 2, site 78", "atoms_with_no_defect": "In72 O108", "side_Å": 13.55, "film's_density_g/cm³": 6.77}, "charge": "−1", "hydrogen_is": "H on metal", "atoms_within_4_Å_of_the_defect_or_described_below,_by_their_numbers_in_this_cell,_xyz_in_Å": "H 180: 0.00 0.00 0.00; In 35: 1.43 -0.93 -0.83; In 64: 0.33 1.38 1.26; O 78: -2.31 -0.63 0.36; O 167: -0.74 2.31 -0.31; O 131: 0.50 -2.37 0.48; In 28: -2.19 0.97 -0.95; O 124: 2.39 0.81 0.57; In 23: -1.11 -1.70 1.69; O 106: -0.13 -0.03 2.78; O 112: 1.74 0.67 -2.17; O 94: -1.16 0.31 -2.73; O 153: 0.64 -2.28 -2.29; In 18: 3.11 1.80 -1.20; In 68: -0.39 -3.70 -0.93; In 33: 0.51 1.29 -3.65; O 129: 0.75 3.08 2.30; O 151: 3.43 -1.54 -1.29", "about_this_form": ["A wider search in r²SCAN has since found a lower form at this site and charge.", "This form came from a search for H on metal, which usually isn't the lowest at this charge: in r²SCAN a hydroxyl beside a metal–metal bond is often lower."], "nuclei": [{"nucleus": "²H of atom 180", "is": "an H on metal", "neighbours_(and_how_many_O_each_metal_has)": "In at 1.89 Å (5 O), In at 1.90 Å (4 O); nearest O at 2.42 and 2.44 Å", "C_Q_MHz": {"r²SCAN": 0.045, "LAK": 0.047, "HSE06": 0.047}, "η": {"r²SCAN": 0.48, "LAK": 0.48, "HSE06": 0.48}}, {"nucleus": "¹⁷O of atom 124", "is": "the most changed O within 4 Å", "neighbours_(and_how_many_O_each_metal_has)": "In at 2.12 Å (5 O), In at 2.15 Å (5 O), In at 2.24 Å (4 O), In at 2.43 Å (5 O)", "from_the_defect_Å": 2.59, "in_the_perfect_film": "In at 2.15 Å (4 O), In at 2.22 Å (5 O), In at 2.28 Å (5 O), In at 2.34 Å (5 O)", "moved_from_there_Å": 0.29, "in_the_perfect_film_in_r²SCAN": {"C_Q_MHz": 2.7, "η": 0.71}, "C_Q_MHz": {"r²SCAN": 2.0, "LAK": 1.86, "HSE06": 2.15}, "η": {"r²SCAN": 0.73, "LAK": 0.86, "HSE06": 0.65}}, {"nucleus": "¹¹⁵In of atom 35", "is": "the nearest metal to an H on metal", "neighbours": "O at 2.11, 2.14, 2.14, 2.16 and 2.43 Å; H at 1.89 Å; nearest metal In at 3.23 Å", "from_the_defect_Å": 1.89, "in_the_perfect_film": "O at 2.05, 2.06, 2.11, 2.13 and 2.34 Å; nearest metal In at 3.17 Å", "moved_from_there_Å": 0.1, "in_the_perfect_film_in_r²SCAN": {"C_Q_MHz": -279, "η": 0.43}, "C_Q_MHz": {"r²SCAN": 201, "LAK": 201, "HSE06": 213}, "η": {"r²SCAN": 0.49, "LAK": 0.49, "HSE06": 0.49}}], "other_atoms_within_4_Å": {"columns": "the atom (and its neighbours), its distance from the defect in Å, C_Q in MHz in the perfect film in r²SCAN, the same here in r²SCAN, LAK and HSE06, and η here in r²SCAN", "rows": ["In 64 (4 O and 1 H, was 5 O) 1.90 300 301 300 315 0.71", "O 78 (In3) 2.42 4.70 4.33 3.98 4.65 0.56", "O 167 (In3) 2.44 5.90 6.02 5.55 6.32 0.26", "O 131 (In4, was In3) 2.47 -3.76 -2.46 -2.36 -2.58 0.68", "In 28 (5 O) 2.58 176 194 192 201 0.10", "In 23 (6 O) 2.64 193 225 225 235 0.42", "O 106 (In4) 2.78 -3.44 -2.57 -2.35 -2.71 0.67", "O 112 (In3) 2.86 5.49 5.09 4.70 5.35 0.16", "O 94 (In4) 2.99 -1.93 -1.98 -1.89 -2.06 0.78", "O 153 (In4) 3.30 1.21 1.19 1.05 1.32 0.86", "In 18 (5 O) 3.79 -388 -356 -354 -378 0.57", "In 68 (6 O) 3.84 323 332 328 348 0.25", "In 33 (6 O) 3.90 176 193 192 202 0.80", "O 129 (In3) 3.92 5.14 5.32 4.80 5.66 0.31", "O 151 (In3) 3.97 4.96 5.18 4.74 5.50 0.59"]}, "run_times": ["r²SCAN ground state, with core levels and field gradients, in VASP, 2 runs (180 to 181 atoms): 587 to 713 s each on 16 vCPUs (AMD EPYC).", "LAK ground state, with core levels and field gradients, in VASP (181 atoms): 880 s on 16 vCPUs (AMD EPYC).", "HSE06 ground state, with core levels and field gradients, in VASP (181 atoms): 2,256 s on 16 vCPUs (AMD EPYC)."]}